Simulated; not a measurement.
{"formula": "HfNbAg2Ge4", "space_group": "P4mm", "property": "plasma frequency and Fermi velocity", "method": {"name": "r²SCAN", "program": "The DFT code and BoltzTraP2 26.3.1", "known_error": "In our tests on 28 metals, its plasma frequencies missed the measured ones by 13% in the median and were mostly too high, most of all in the magnets Fe and FeSn, at 1.7 and 2.6 times the measured."}, "notes": ["BoltzTraP2 interpolated the bands from 360 irreducible k-points. The sums over the Fermi surface are at 300 K, without spin–orbit coupling. The plasma frequency is Drude's, unscreened. All electrons are taken to have one mean free path λ, which isn't calculated. Correlations that make electrons heavier are left out."], "structure": {"cell": {"a": 3.784, "c": 9.652}, "sites": [["Hf", "1a", 0, 0, 0], ["Nb", "1b", 0.5, 0.5, 0.434], ["Ag", "2c", 0.5, 0, 0.7172], ["Ge", "1a", 0, 0, 0.5119], ["Ge", "1b", 0.5, 0.5, 0.9255], ["Ge", "2c", 0.5, 0, 0.2239]], "relaxed_in": "r²SCAN", "starting_structure": "a calculated one from the Open Quantum Materials Database"}, "values": {"plasma_frequency_eV": 3.27, "rms_fermi_velocity_1e5_m_per_s": 5.3, "resistivity_times_mean_free_path_1e-16_ohm_m2": 26.5, "lowest_plasma_frequency_eV": 2.26, "highest_plasma_frequency_eV": 3.67, "resistivity_times_mean_free_path_along_best_axis_1e-16_ohm_m2": 21.2, "resistivity_times_mean_free_path_along_worst_axis_1e-16_ohm_m2": 52.4}, "ground_state": {"method": "r²SCAN", "program": "dft", "energy_above_hull_meV_per_atom": 108, "magnetic_order": "none"}, "notes_on_the_results": {"notes": ["The plasma frequency is 3.67 eV in the ab plane and 2.26 along c, with a root mean square of 3.27. On their own k-mesh, these sums have 0.25 states per eV and atom at the Fermi level.", "The resistivity times λ is 21.2 × 10⁻¹⁶ Ω m² in the ab plane and 52.4 along c, with a harmonic mean of 26.5."]}, "run_times": {"this_property": ["r²SCAN single point with band energies, 2 runs (8 atoms, 324 k-points): 29 s (bands at 72 k-points) and 42 s (bands at 147 k-points) on 4 vCPUs (Intel Xeon).", "r²SCAN single point with band energies, 3 runs (8 atoms, 324 k-points): from 17 s (bands at 360 k-points) to 42 s (bands at 320 k-points) on 16 vCPUs (Intel Xeon), summing to 84 s.", "BoltzTraP2, band interpolation and Boltzmann transport, 3 runs (8 atoms, 4 bands): from 3 s (72 irreducible k-points) to 4 s (360 irreducible k-points) on 4 vCPUs (AMD EPYC), summing to 11 s.", "Together these used 28 vCPU-minutes."]}}